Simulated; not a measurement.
{"molecule": "ReCl2", "what": "The cross section and rate for the ionisation of rhenium dichloride by electrons, with its polarisability, in the gas", "formula": "Cl2Re", "about": "Each species is calculated as one molecule in vacuum, in its lowest form found. Molecules are chosen to fill series, and some have never been made.", "series": ["The ions of MCl2, in the gas", "The ions of ReX2, in the gas", "The ions of ReOₙCl2, in the gas", "The ions of ReClₙ, in the gas"], "method": {"structure": "The lowest form found of the neutral, a sextet, from starts that the learned potential OrbMol-v2 proposed. It was relaxed in ωB97X-D3(BJ), in PySCF.", "cross_section": "The binary-encounter-Bethe (BEB) model of Kim and Rudd (Phys. Rev. A 50, 3954), a formula with no fitted constant, on the binding and kinetic energies of Hartree–Fock orbitals from PySCF 2.15.1. Those are in def2-TZVP. The level with the largest share (91%) of the orbital that ωB97X-D3(BJ)'s ion lacks is moved to ωB97M-V's vertical ionisation energy, as is any that lies above that, and the others keep Hartree–Fock's energies, which are often too deep. The rates depend strongly on those levels, so they're rougher than the peak. It's the total over all the ions that a collision gives, but leaves out excitation followed by autoionisation. Orbitals of like energies are listed together. Atoms beyond Ne have that basis uncontracted, and SBKJC core potentials, after Huo and Kim (Chem. Phys. Lett. 319, 576). Ionisation from those cores is left out.", "on_G₀W₀'s_levels": "The same sum, on ωB97X-D3(BJ)'s orbitals in that basis, with their binding energies from PySCF's G₀W₀ (density-fitted, by analytic continuation), and with no level moved. Each estimates a band of the photoelectron spectrum, without spin–orbit coupling, though beyond about 20 eV a real band often breaks up into satellites. Levels that DFT puts deeper than 40 eV only keep DFT's energies, and are marked so. A level's make-up is Löwdin's, in the free atoms' orbitals. Each spin has levels of its own, which only roughly stand for the ion's multiplets.", "dipole_and_polarisability": "ωB97M-V without its VV10 term, in PySCF, with all electrons in x2c-TZVPPall and diffuse functions. The polarisability is the electronic part alone, from the dipole in small static fields."}, "checks_against_measurements": ["On 1 measured peak cross section of a transition metal's compound, BEB on Hartree–Fock's levels is off by 0.30 Å² (2.0%), but that is too few to judge. BEB on G₀W₀'s levels is off by 9.7%.", "The rates, and the cross sections away from the peak, aren't checked.", "On 23 measured first photoelectron bands of transition metals' compounds (mostly closed shells), G₀W₀ is off by a mean of 0.25 eV (2.6%) and at most 0.7 eV, which passes the limit of 5% that was set beforehand. Their deeper levels aren't checked.", "On 16 measured polarisabilities (of hydrides, halides, three metallocenes and OsO4), ωB97M-V is off by a mean of 0.31 Å³ (3.6%), which passes the limit of 6% that was set beforehand, as do its trends. It had no case like this one, so this counts as unchecked."], "vertical_ionisation_energy_eV": {"ωB97M-V": 9.49, "PBE0-D3(BJ)": 9.37, "r²SCAN-D4": 9.18, "B2GP-PLYP-D3(BJ)": 9.36, "CCSD(T)": 9.43}, "Hartree–Fock_orbitals_[binding_eV,kinetic_eV,electrons]": [[10.6, 38.8, 2, "moved to the ionisation energy"], [11.8, 30.0, 1], [12.3, 22.1, 2], [12.7, 22.1, 4], [12.8, 26.0, 2], [13.8, 51.0, 2], [14.8, 24.4, 1], [15.3, 37.7, 2], [15.8, 29.4, 1], [28.8, 15.4, 3], [29.2, 14.9, 1], [55.3, 54.4, 3], [63.2, 52.5, 3], [99.0, 40.2, 1], [104.6, 38.9, 1]], "BEB_cross_section_Å²": {"10 eV": 0.066, "12 eV": 0.35, "15 eV": 1.78, "20 eV": 4.68, "30 eV": 8.22, "50 eV": 10.9, "70 eV": 11.3, "100 eV": 10.9, "200 eV": 8.5, "500 eV": 4.94, "1000 eV": 2.98}, "its_peak": {"eV": 70, "Å²": 11.3}, "BEB_rate_coefficient_for_Maxwellian_electrons_m³_per_s": {"kT = 2 eV": {"value": 2.8e-16, "with_the_methods'_highest_and_lowest_ionisation_energies": [2.8e-16, 3.1e-16]}, "kT = 3 eV": {"value": 2.4e-15, "with_the_methods'_highest_and_lowest_ionisation_energies": [2.4e-15, 2.6e-15]}, "kT = 5 eV": {"value": 1.6e-14, "with_the_methods'_highest_and_lowest_ionisation_energies": [1.6e-14, 1.7e-14]}, "kT = 10 eV": {"value": 8.3e-14, "with_the_methods'_highest_and_lowest_ionisation_energies": [8.3e-14, 8.4e-14]}}, "on_G₀W₀'s_levels": {"G₀W₀_levels_[binding_eV,kinetic_eV,electrons,make-up]": [[9.4, 43.6, 2, "52% Cl 3p, 47% Re 5d"], [10.9, 30.5, 1, "49% Re 6s, 45% Re 5d"], [11.6, 22.2, 2, "98% Cl 3p"], [11.6, 50.0, 2, "99% Re 5d"], [12.1, 22.7, 4, "92% Cl 3p"], [12.2, 26.2, 2, "98% Cl 3p"], [13.4, 31.7, 2, "52% Re 5d, 48% Cl 3p"], [14.0, 25.3, 1, "74% Cl 3p"], [14.6, 28.3, 1, "65% Cl 3p, 23% Re 5d"], [24.2, 15.9, 2, "99% Cl 3s"], [24.7, 15.0, 2, "84% Cl 3s"], [51.8, 54.2, 3, "99% Re 5p", "DFT's"], [55.3, 53.2, 3, "100% Re 5p", "DFT's"], [90.4, 40.6, 1, "99% Re 5s", "DFT's"], [93.0, 40.1, 1, "99% Re 5s", "DFT's"]], "BEB_cross_section_Å²": {"10 eV": 0.0677, "12 eV": 0.45, "15 eV": 2.51, "20 eV": 5.77, "30 eV": 9.69, "50 eV": 12.4, "70 eV": 12.8, "100 eV": 12.2, "200 eV": 9.45, "500 eV": 5.45, "1000 eV": 3.28}, "its_peak": {"eV": 67, "Å²": 12.8}, "BEB_rate_coefficient_for_Maxwellian_electrons_m³_per_s": {"kT = 2 eV": 3.7e-16, "kT = 3 eV": 3.1e-15, "kT = 5 eV": 2e-14, "kT = 10 eV": 9.9e-14}, "agreement": "Its first level, at 9.44 eV, is 1% below ωB97M-V's vertical ionisation energy without its spin–orbit shift. Its peak is 13% above that on Hartree–Fock's levels, and its rate at kT = 3 eV is 30% above theirs."}, "in_ωB97M-V": {"dipole_moment_D": 0.0, "mean_polarisability_Å³": 10.3}, "atoms_in_ωB97X-D3(BJ)_Å": "Re 0.000 0.000 0.000; Cl -1.201 -1.849 -0.610; Cl 1.201 1.849 0.611", "run_times": ["ωB97X-D3(BJ) relaxations of a neutral species, with its vibrations, and its single points in four functionals and with spin–orbit coupling, and its ions at that structure, its Hartree–Fock orbitals and its dipole in small fields, in PySCF (3 atoms): 523 s on 4 vCPUs (AMD EPYC).", "ωB97X-D3(BJ) single points of a neutral and its cation, with the neutral's Hartree–Fock orbitals and G0W0 levels, in PySCF (3 atoms): 42 s on 4 vCPUs (AMD EPYC)."]}